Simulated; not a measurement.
{"formula": "MgAl6O10", "space_group": "Cm", "property": "effective masses", "method": {"name": "r²SCAN without spin–orbit coupling or phonons, as the bare bands' conductivity masses, averaged over each edge's carriers at 300 K", "program": "The DFT code and BoltzTraP2 26.3.1", "known_error": "We have no test on bands as narrow as its holes', whose masses depend strongly on the functional, and whose real carriers often hop as small polarons, while in our tests the electrons' masses of 12 semiconductors were 8% off HSE06's."}, "notes": ["A carrier's mass is the harmonic mean over directions.", "The distance to the next band is the least at one k-point, among the states within 0.1 eV of the edge.", "Values are capped at 50 mₑ. A heavier mass is only rough, and the interpolation's noise can make it far too light.", "The calculated cell is nearly 5 copies of a smaller one. That folds the bands, so the next band can be the same one, brought from another wavevector.", "The remaining notes are on the crystal's structure and ground state.", "The gap in r²SCAN is typically 20 to 30% too narrow, by our tests."], "caution": "The crystal's structure or ground state is in some doubt; see the notes after the results.", "structure": {"cell": {"a": 9.771, "b": 5.671, "c": 23.144, "beta": 98.2}, "sites": [["Mg", "2a", 0.002, 0, -0.0005], ["Mg", "2a", 0.0589, 0, 0.1564], ["Mg", "2a", 0.2465, 0, 0.7381], ["Mg", "2a", 0.6519, 0, 0.9483], ["Al", "2a", 0.1119, 0, 0.3705], ["Al", "2a", 0.1279, 0, 0.8706], ["Al", "2a", 0.1983, 0, 0.5992], ["Al", "2a", 0.327, 0, 0.9741], ["Al", "2a", 0.3267, 0, 0.4762], ["Al", "2a", 0.3969, 0, 0.2016], ["Al", "2a", 0.4546, 0, 0.3493], ["Al", "2a", 0.5302, 0, 0.0753], ["Al", "2a", 0.5982, 0, 0.7932], ["Al", "2a", 0.7201, 0, 0.6651], ["Al", "2a", 0.7368, 0, 0.1772], ["Al", "2a", 0.792, 0, 0.3972], ["Al", "2a", 0.8458, 0, 0.5413], ["Al", "2a", 0.922, 0, 0.7653], ["Al", "4b", 0.0717, 0.2561, 0.4767], ["Al", "4b", 0.176, 0.2486, 0.2755], ["Al", "4b", 0.2774, 0.2524, 0.0753], ["Al", "4b", 0.3735, 0.2454, 0.8706], ["Al", "4b", 0.4713, 0.2489, 0.6652], ["O", "2a", 0.0511, 0, 0.7164], ["O", "2a", 0.0917, 0, 0.2377], ["O", "2a", 0.1705, 0, 0.5205], ["O", "2a", 0.1967, 0, 0.025], ["O", "2a", 0.2706, 0, 0.3276], ["O", "2a", 0.2765, 0, 0.8258], ["O", "2a", 0.3768, 0, 0.1197], ["O", "2a", 0.375, 0, 0.6289], ["O", "2a", 0.4572, 0, 0.917], ["O", "2a", 0.4744, 0, 0.43], ["O", "2a", 0.5716, 0, 0.7161], ["O", "2a", 0.5837, 0, 0.2246], ["O", "2a", 0.6683, 0, 0.5169], ["O", "2a", 0.6812, 0, 0.0302], ["O", "2a", 0.7631, 0, 0.3213], ["O", "2a", 0.7832, 0, 0.8205], ["O", "2a", 0.8628, 0, 0.1202], ["O", "2a", 0.8729, 0, 0.6212], ["O", "2a", 0.9713, 0, 0.9097], ["O", "2a", 0.9821, 0, 0.4258], ["O", "4b", 0.0199, 0.2365, 0.8204], ["O", "4b", 0.0418, 0.2526, 0.3294], ["O", "4b", 0.1255, 0.2498, 0.6287], ["O", "4b", 0.1338, 0.2749, 0.1193], ["O", "4b", 0.2174, 0.23, 0.4275], ["O", "4b", 0.2326, 0.2238, 0.9171], ["O", "4b", 0.3094, 0.2512, 0.2208], ["O", "4b", 0.3323, 0.2821, 0.7165], ["O", "4b", 0.4183, 0.2208, 0.0248], ["O", "4b", 0.4215, 0.2467, 0.5168]], "relaxed_in": "r²SCAN", "starting_structure": "a calculated one from the Materials Project"}, "values": {"electron_mass_mₑ": 0.65, "electron_masses_by_direction_mₑ": {"along b": 0.43, "along a": 0.44, "normal to the ab plane": "over 50"}, "electron_density_of_states_mass_mₑ": 0.79, "effective_density_of_conduction_states_at_300_K_per_cm3": 1.7e+19, "distance_to_the_next_conduction_band_eV": 1.18, "hole_mass_mₑ": 4.0, "hole_masses_by_direction_mₑ": {"along a": 1.6, "along b": 8.7, "normal to the ab plane": "over 50"}, "hole_density_of_states_mass_mₑ": 4.8, "effective_density_of_valence_states_at_300_K_per_cm3": 2.6e+20, "distance_to_the_next_valence_band_eV": 0.67}, "ground_state": {"method": "r²SCAN", "program": "dft", "energy_above_hull_meV_per_atom": 49, "magnetic_order": "none"}, "notes_on_the_results": {"notes": ["Electrons: 0.43 mₑ along b, 0.44 along a and 51 normal to the ab plane, with a harmonic mean of 0.65. Their density-of-states mass, with all bands and valleys, is 0.79 mₑ. At the edge's own wavevector, the next band lies 1.34 eV higher. Among the states within 0.1 eV of the edge, that vertical distance falls to about 1.18 eV.", "Holes: 1.59 mₑ along a, 8.70 along b and over 100000 normal to the ab plane, with a harmonic mean of 4.04. Their density-of-states mass, with all bands and valleys, is 4.77 mₑ. At the edge's own wavevector, the next band lies 0.69 eV lower. Among the states within 0.1 eV of the edge, that vertical distance falls to about 0.67 eV.", "The remaining notes are on the crystal's structure and ground state.", "Another structure of this formula, one from the Materials Project in space group Cm too but with its atoms arranged differently, lies 11 meV per atom below the crystal."]}, "run_times": {"this_property": ["r²SCAN single point with band energies, 6 runs (68 atoms, 16 k-points): from 11 s (bands at 1 k-point) to 4.5 min (bands at 320 k-points) on 16 vCPUs (AMD EPYC), summing to 13 min.", "BoltzTraP2, band interpolation and Boltzmann transport (68 atoms, 2 bands, 276 irreducible k-points): 2 s on 4 vCPUs (Intel Xeon).", "Together these used 3.4 vCPU-hours."]}}